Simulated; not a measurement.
{"formula": "Mg2CdTeSe2", "space_group": "Cmc2_1", "property": "surface energy and band edges", "of": {"face": "(1 1 0)", "termination": "MgSe, with CdTe at 0.10 Å beneath it as cut"}, "method": {"name": "r²SCAN+rVV10 on a slab, with HSE06 for the band edges that are marked so", "program": "dft", "known_error": "In our tests on ten faces, ionisation energies were on average 0.4 eV off in HSE06 and 0.8 in r²SCAN, and up to 1.1 and 1.7 too low (MgO), and seven faces' affinities 0.3 and 0.4 eV off on average, and up to 0.9 and 1.2; the surface energy is untested."}, "notes": ["The cut breaks 3.8 Cd–Te (2.81 Å) and 3.8 Mg–Se (2.57 Å) bonds per nm², for the two new faces together.", "The slab is bare and stoichiometric. A learned potential (PET-OMat) chose its cut and starting positions, from which r²SCAN+rVV10 relaxed it, with its middle held. A reconstruction may have been missed.", "The remaining notes are on the crystal's structure and ground state.", "The gap in r²SCAN+rVV10 is typically 20 to 30% too narrow, by our tests.", "With spin–orbit coupling a gap in r²SCAN+rVV10 is usually too narrow, so it needn't be nearer the real one than the gap without."], "structure": {"cell": {"a": 13.077, "b": 7.498, "c": 7.064}, "sites": [["Mg", "8b", 0.1778, 0.156, 0], ["Cd", "4a", 0, 0.3163, 0.4743], ["Te", "4a", 0, 0.3206, 0.8734], ["Se", "8b", 0.1733, 0.1613, 0.3641]], "relaxed_in": "r²SCAN+rVV10", "starting_structure": "a calculated one from the Alexandria database", "slab": {"atoms": 36, "thickness_A": 19.5, "surface_cell": {"a": 7.06, "b": 7.54, "gamma": 90.0}}}, "values": {"surface_energy_J_per_m2": 0.47, "ionisation_energy_eV": 6.31, "electron_affinity_eV": 3.86, "ionisation_energy_hse06_eV": 6.57, "electron_affinity_hse06_eV": 3.75, "gap_at_face_eV": 2.45, "tensile_surface_stress_averaged_over_directions_N_per_m": 0.4, "outer_atoms_move_out_from_slab_middle_A": {"Mg": -0.52, "Se": 0.11}}, "ground_state": {"method": "r²SCAN+rVV10", "program": "dft", "energy_above_hull_meV_per_atom": 57, "magnetic_order": "none"}, "notes_on_the_results": {"notes": ["The values leave out spin–orbit coupling, which takes the crystal's gap from 2.45 to 2.29 eV, and can move both band edges."]}, "run_times": {"this_property": ["The learned potential PET-OMat, first guess at the structure, which DFT may not use (12 atoms): 8 s on 4 vCPUs (AMD EPYC).", "The learned potential PET-OMat, screening and relaxations of candidate slabs, 3 runs (at most 128 atoms): from 47 s (1 face) to 6.8 min (12 faces) on 16 vCPUs (AMD EPYC), summing to 9.0 min.", "r²SCAN+rVV10 single point, 4 runs (cell with vacuum): from 20 s (36 atoms, 9 k-points) to 31 s (60 atoms, 6 k-points) on 16 vCPUs (AMD EPYC), summing to 93 s.", "r²SCAN+rVV10 single point, 3 runs (cell with vacuum): from 28 s (24 atoms, 4 k-points) to 35 s (36 atoms, 2 k-points) on 4 vCPUs (AMD EPYC), summing to 92 s.", "r²SCAN+rVV10 single point, 6 runs: from 14 s (12 atoms, 36 k-points) to 1.8 min (36 atoms, 6 k-points, cell with vacuum) on 4 vCPUs, summing to 4.4 min.", "r²SCAN+rVV10 relaxation in a fixed cell, 3 runs (cell with vacuum, 4 steps): from 59 s (24 atoms, 9 k-points) to 1.8 min (36 atoms, 6 k-points) on 4 vCPUs (Intel Xeon 6975P-C), summing to 3.9 min.", "r²SCAN+rVV10 relaxation in a fixed cell, 3 runs (cell with vacuum, 5 steps): from 35 s (36 atoms, 9 k-points) to 74 s (60 atoms, 6 k-points) on 16 vCPUs (AMD EPYC), summing to 2.6 min.", "r²SCAN+rVV10 single point with band energies, 3 runs (cell with vacuum): from 46 s (36 atoms, 9 k-points, bands at 16 k-points) to 2.0 min (60 atoms, 6 k-points, bands at 14 k-points) on 16 vCPUs (AMD EPYC), summing to 3.5 min.", "r²SCAN+rVV10 single point with band energies, 2 runs (12 atoms, bands at 1 k-point): 14 s (3×3×3 k-mesh) and 18 s (36 k-points) on 4 vCPUs (AMD EPYC).", "HSE06 single point (12 atoms, 36 k-points): 14 s on 16 vCPUs (AMD EPYC).", "HSE06 single point, 3 runs (cell with vacuum): from 41 s (24 atoms, 4 k-points) to 52 s (36 atoms, 2 k-points) on 16 vCPUs (AMD EPYC), summing to 2.2 min.", "Together these used 5.8 vCPU-hours.", "These runs were for 3 cuts of its faces together."]}}